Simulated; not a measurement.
{"formula": "Ag2PdO2", "space_group": "Immm", "property": "relaxed structure and ground state", "method": {"name": "rev-vdW-DF2", "program": "VASP 6.6.1", "in_general": "The crystal is relaxed with density functional theory in VASP, a plane-wave PAW code, using rev-vdW-DF2, a nonlocal van der Waals functional, with spin. DFT starts from a learned potential's guess (PET-MAD or PET-OMat) where that lies near the starting structure, and from the starting structure too where the guess goes far. A few collinear magnetic orders are tried wherever a moment survives, and the relaxation keeps the starting symmetry unless such an order lowers it. All this is at 0 K, for perfectly ordered crystals, without zero-point energy, spin–orbit coupling or a Hubbard U. VASP gives the energies, forces and stresses, and our own optimiser moves the atoms and the cell, with the stress corrected for the finite cutoff."}, "structure": {"cell": {"a": 3.013, "b": 4.554, "c": 10.002}, "sites": [["Ag", "4i", 0, 0, 0.3593], ["Pd", "2a", 0, 0, 0], ["O", "4j", 0.5, 0, 0.1396]], "relaxed_in": "rev-vdW-DF2", "starting_structure": "a measured one from the Crystallography Open Database", "before_relaxation": {"space_group": "Immm", "cell": {"a": 3.008, "b": 4.555, "c": 9.898}, "sites": [["Ag", "4i", 0, 0, 0.3576], ["Pd", "2a", 0, 0, 0], ["O", "4j", 0.5, 0, 0.1373]]}}, "values": {"volume_Å3_per_atom": 13.72, "density_g_per_cm3": 8.57, "formation_energy_eV_per_atom": -0.275, "band_gap_eV": 0.0, "magnetic_order": "none"}, "measured": ["Measured at an unlisted temperature: a = 3.008 Å, b = 4.555 Å and c = 9.898 Å (Schreyer and Jansen, Solid State Sciences, 2001; COD 1509691). The relaxed volume is 1.2% larger. In the measured cell, the relaxed fractional coordinates put every atom within 0.03 Å of its measured place."], "notes_on_the_results": {"notes": ["Relaxed Ag₂PdO₂: space group Immm, 5 atoms in the primitive cell, 13.72 Å³ per atom, 8.57 g/cm³", "Neighbours: Ag has 4 O (2 at 2.28 and 2 at 2.66 Å, the nearest two 179° apart), 3 Ag (1 at 2.82 and 2 at 3.01 Å) and 4 Pd at 3.07 Å. Pd has 4 O at 2.05 Å, 2 Pd at 3.01 Å and 8 Ag at 3.07 Å. O has 2 Pd at 2.05 Å (94° apart) and 4 Ag (2 at 2.28 and 2 at 2.66 Å).", "The strongest bonds, judged by their lengths, form layers, but the longer bonds between those, of which the shortest is Ag–O at 2.66 Å, add up to enough for the network to count as three-dimensional.", "Formation energy: −0.275 eV per atom, from fcc Ag (space group Fm-3m), fcc Pd (space group Fm-3m, ferromagnetic in rev-vdW-DF2, unlike the real metal) and O₂ molecules.", "Magnetism: no moments. No lower state came from starting with parallel spins.", "Band gap (rev-vdW-DF2): none, or under 0.05 eV, as the valence and conduction bands touch or nearly do. The density of states at the Fermi level, averaged over about 0.1 eV, is 0.04 per eV per atom."]}, "run_times": {"this_calculation": ["VASP, rev-vdW-DF2 single point, 3 runs (5 atoms, light settings): from 30 s (64 k-points, spin-polarised) to 54 s (432 k-points, spin-polarised) on 16 vCPUs (Intel Xeon), summing to 1.9 min.", "The learned potential PET-OMat, finite-difference Hessian to precondition DFT's relaxation, 2 runs (5 atoms): 8 s each on 4 vCPUs (AMD EPYC).", "VASP, rev-vdW-DF2 relaxation, 2 runs (5 atoms): 2.4 min (320 k-points, 4 steps) and 2.9 min (648 k-points, 3 steps) on 16 vCPUs (Intel Xeon).", "VASP, rev-vdW-DF2 single point with band energies (5 atoms, 648 k-points, bands at 1,164 k-points): 3.6 min on 16 vCPUs (Intel Xeon).", "Together these used 2.9 vCPU-hours."]}}